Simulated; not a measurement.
{"step": "SiO* → O* + Si*", "face": "RhAl(110)", "about": "Part of a survey of atoms and small clusters of C, B, Si and P, some with N or O, which a precursor or co-reactant might leave in the thermal atomic layer deposition of RhAl on itself. The slab was cut from the crystal at rev-vdW-DF2's lattice (a = 2.990 Å), and is 6.4 Å thick, with its lowest 50% of atoms held and Al and Rh outermost. In rev-vdW-DF2 it had the lowest surface energy of 8 endings of 5 low-index faces that aren't polar, each in its smallest cell, at chemical potentials midway between those of the film's equilibria with its two neighbouring solids. In rev-vdW-DF2's tests of this slab with Cl, CO and an adatom, a finer k-mesh than the energies' moved an energy of adsorption by up to 0.04 eV (2.3%), a wider cell (where the site was the same) by 0.009 eV (0.5%), and more held layers by 0.06 eV (3.7%), where the percentages are of those energies' mean size.", "method": "Plane-wave PAW DFT in our DFT code. rev-vdW-DF2 made the structures and vibrations, from starts that learned potentials proposed, and r²SCAN+rVV10, optB88-vdW and RPBE are single points on those structures. optB88-vdW is close kin to rev-vdW-DF2, so their agreement shows little, and RPBE has no dispersion, so it binds large fragments too weakly. A star marks what is adsorbed. Each fragment is alone in its cell on a clean face, where a film that grows is crowded and rough. Energies are electronic, with no zero-point energy unless they say so. The slab is Al32Rh32, with its lowest 32 atoms held, in a cell of 1.01 nm² by 22.5 Å, with a dipole correction. Its k-mesh is 2×2 shifted for structures and 3×3 for energies, which are extrapolated from a Gaussian smearing of 0.2 eV. Each energy had a search for lower electronic states. rev-vdW-DF2's also tested for a magnet, and the other methods have spin only where it found one. Wavenumbers are with the slab held still, so by the reduced mass the stretch of a bond to one of its atoms is too low, by up to about half where that atom is much the lighter. Reactants and products are each at their lowest found, and apart, from runs that aren't among those timed here. Free molecules and solids were relaxed in rev-vdW-DF2 too, in cells and meshes of their own, and each method has one cutoff for them and the slab. Atoms count as bonded within 1.22 times the sum of their covalent radii plus 0.1 Å, and hollows of different stacking aren't told apart.", "search": "The learned potential PET-MAD began 18 scans and 40 guesses with the bonds half made, and refined the lowest, which it also tried at 24 other places. Another learned potential climbed from 32 copies of the lowest tops. DFT tried 1 of the lowest paths, and a lower one may exist. Moves between sites and conformers are taken to be faster than the step. One calculator jumped between all these structures, which is the likely cause of any warning on its trajectory's energy.", "known_errors": ["Against 15 barriers of small molecules on Ru, Rh, Ir and NiAl, derived from measurements (three are those of functionals that match molecular beams, one of them RPBE), the mean absolute error was 0.41 eV (46% of the mean size) in rev-vdW-DF2, 0.50 (55%) in r²SCAN+rVV10, 0.35 (39%) in optB88-vdW and 0.16 (18%) in RPBE. On average rev-vdW-DF2 put the 7 from the gas 0.56 eV (77%) too low, the 5 splittings on the surface 0.29 eV (31%) too low and the 3 recombinations 0.28 eV (22%) too high. In rev-vdW-DF2, 29 differences between them of over 0.2 eV (0.87 on average) were 58% off, and 86% had the right sign. So rev-vdW-DF2 missed our pass mark (0.2 eV and 25%, with differences under 50% off and 85% right in sign). RPBE met it. Trends between faces are barely tested. No measured case had a halogen, a precursor or a large ligand, or was on Mo or a silicide.", "No measured case had B, Si, P, a bare cluster or a C–C scission, and the error in an energy of formation grows with each atom.", "A random 162 steps were searched again on PET-MAD alone, about three times as hard and from another seed. In rev-vdW-DF2 its top was over 0.1 eV lower (about 14% of a typical barrier) in 24, and that much higher in 11. Only 10 of the lower ones were converged saddles that lead to the products, and those were at most 0.5 eV lower.", "As a test of the program alone, VASP made r²SCAN+rVV10 single points on the same structures for 1099 steps of smaller fragments without spin. Its barriers differed from our DFT code's by a mean 0.004 eV (0.6% of their mean size), and by at most 0.03."], "outcome": "The top is a saddle that was converged on DFT's forces, with a negative curvature along its mode. DFT relaxations from its two sides gave the structures before and after it. Those could stop at 0.05 eV/Å, so either may be a shelf and no true minimum.", "top_above_the_reactants_eV": {"rev-vdW-DF2": 0.68, "r²SCAN+rVV10": 0.75, "optB88-vdW": 0.67, "RPBE": 0.81, "range": "0.14 eV, 19% of their mean size (0.08 eV without RPBE)"}, "top_above_the_free_molecule_eV": {"rev-vdW-DF2": -2.1, "r²SCAN+rVV10": -2.43, "optB88-vdW": -2.06, "RPBE": -1.38, "range": "1.05 eV, 53% of their mean size (0.37 eV without RPBE)", "signs": "agree"}, "reaction_energy_eV": {"rev-vdW-DF2": 0.45, "r²SCAN+rVV10": 0.42, "optB88-vdW": 0.45, "RPBE": 0.55, "range": "0.13 eV, 28% of their mean size (0.03 eV without RPBE)", "signs": "agree"}, "rates": {"about": "By transition-state theory, at kT/h over the highest in free energy of the top and the two sides, with no tunnelling, diffusion or count of equivalent paths. Where two fragments meet, a constant is per site, and is to be multiplied by both coverages. The adsorbate's atoms vibrate harmonically on a rigid slab, with imaginary modes and those under 50 cm⁻¹ raised to that, which understates the entropy of what is loosely bound.", "°C": [200, 300, 400], "forward": {"rev-vdW-DF2_zero_point_change_to_the_top_eV": -0.04, "rev-vdW-DF2_prefactor_over_the_top_at_300_°C_per_s": "6.3e+12", "log10_rate_constant_per_s": {"rev-vdW-DF2": [5.9, 7.1, 8.0], "r²SCAN+rVV10": [5.2, 6.5, 7.5], "optB88-vdW": [6.0, 7.2, 8.1], "RPBE": [4.6, 6.0, 7.1], "range": [1.4, 1.2, 1.0], "range_without_RPBE": [0.8, 0.7, 0.6]}}, "backward": {"rev-vdW-DF2_zero_point_change_to_the_top_eV": -0.02, "rev-vdW-DF2_prefactor_over_the_top_at_300_°C_per_s": "5.1e+12", "log10_rate_constant_per_s": {"rev-vdW-DF2": [10.4, 10.8, 11.1], "r²SCAN+rVV10": [9.4, 10.0, 10.4], "optB88-vdW": [10.4, 10.9, 11.1], "RPBE": [10.1, 10.6, 10.9], "range": [1.0, 0.9, 0.7], "range_without_RPBE": [1.0, 0.9, 0.7]}}, "from_the_gas": {"about": "Of an ideal gas that is trapped at every collision, and then either leaves or takes this step, on 15 sites a nm².", "collisions_per_site_and_s_at_10_Pa": [12000.0, 11000.0, 10000.0], "log10_chance_per_collision": {"rev-vdW-DF2": [0.0, 0.0, 0.0], "r²SCAN+rVV10": [0.0, 0.0, 0.0], "optB88-vdW": [0.0, 0.0, 0.0], "RPBE": [0.0, 0.0, 0.0], "range": [0.0, 0.0, 0.0], "range_without_RPBE": [0.0, 0.0, 0.0]}}}, "in_rev-vdW-DF2": {"apart": {"SiO*": "O to 1 Al; Si to 2 Al and 2 Rh", "O*": "O to 2 Al and 1 Rh", "Si*": "Si to 2 Al and 2 Rh"}, "along_the_path": {"before": {"eV_against_the_top_on_the_structures_mesh": -0.75, "parting_O1–Si2_Å": 1.62, "bonded": "O to 1 Al; Si to 2 Al and 2 Rh"}, "top": {"eV_against_the_top_on_the_structures_mesh": 0.0, "parting_O1–Si2_Å": 2.58, "bonded": "O to 2 Al; Si to 2 Al and 2 Rh"}, "after": {"eV_against_the_top_on_the_structures_mesh": -0.16, "parting_O1–Si2_Å": 3.19, "bonded": "O to 2 Al and 1 Rh; Si to 2 Al and 2 Rh"}}, "at_the_top": {"bonds_to_the_slab_Å": {"O1–Al(s)": [1.82, 1.83], "Si2–Rh(s)": [2.3, 2.36], "Si2–Al(s)": [2.81, 2.89]}, "bader_charge_e": -0.9, "bader_charges_e": {"O1": -1.48, "Si2": 0.58}, "work_function_eV": {"clean": 5.05, "with_it": 5.0}, "d_band_centre_of_the_bonded_atoms_when_clean_eV": -1.61, "largest_move_of_a_slab_atom_Å": 0.18, "wavenumbers_cm-1": "121i 128 208 312 407 488", "structure_Å": "O1 0.00 0.00 1.10; Si2 -0.86 2.35 1.71; Al(s) 1.02 1.01 -0.02; Al(s) -0.76 -1.34 0.10; Al(s) -2.64 3.61 -0.06; Rh(s) 0.05 3.48 -0.07; Rh(s) -1.79 1.18 -0.11"}}, "notes": ["No barrier was sought between the gas and its adsorbed state."], "run_times": ["a search for a fragment's poses with the learned potential PET-MAD (66 atoms): 82 s on 16 vCPUs (AMD EPYC).", "a search for a step's saddles with the learned potential PET-MAD (66 atoms): 693 s on 16 vCPUs (AMD EPYC).", "rev-vdW-DF2 search for a saddle and its ends in our DFT code, with the learned potential PET-MAD choosing the steps (66 atoms): 302 s on 16 vCPUs (AMD EPYC).", "rev-vdW-DF2 relaxation of a slab in our DFT code (64 atoms): 21 s on 16 vCPUs (AMD EPYC).", "rev-vdW-DF2 single point on a slab in our DFT code, with a search for lower electronic states, 3 runs (64 to 66 atoms): 12 to 410 s each on 16 vCPUs (AMD EPYC, Intel Xeon).", "r²SCAN+rVV10 single point on a slab in our DFT code, with a search for lower electronic states, 2 runs (64 to 66 atoms): 55 to 111 s each on 16 vCPUs (AMD EPYC).", "optB88-vdW single point on a slab in our DFT code, with a search for lower electronic states, 2 runs (64 to 66 atoms): 19 to 29 s each on 16 vCPUs (AMD EPYC).", "RPBE single point on a slab in our DFT code, with a search for lower electronic states, 2 runs (64 to 66 atoms): 16 to 27 s each on 16 vCPUs (AMD EPYC, Intel Xeon).", "searches for saddles and their ends with a learned potential, and not DFT (66 atoms): 8 s on one shared H100.", "rev-vdW-DF2 force constants of an adsorbate by finite differences in our DFT code (66 atoms): 110 s on 16 vCPUs (AMD EPYC)."]}